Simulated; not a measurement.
{"formula": "AuAsO4", "space_group": "C2/c", "property": "core-level binding energy in X-ray photoemission", "of": {"line": "O 1s"}, "method": {"name": "HSE06 without the valence electrons' spin–orbit coupling, with a core electron taken out of one atom in a supercell of 48 atoms, and the valence electrons relaxed (ΔSCF)", "program": "dft", "known_error": "In our tests without moments, this calculation in HSE06 missed 25 measured lines of B to Ti by 0.45 eV on average, mostly on the low side."}, "notes": ["The hole leaves the supercell charged. The DFT code adds 0.58 eV for its periodic images, with the electrons' permittivity of 3.4 to 4.5 that it gives in r²SCAN.", "Counted from the valence band's top, an energy tells as much of that top as of the atom's charge, and a spectrum that is counted from the Fermi level would lie higher.", "The sites of O are numbered as the structure lists them, and a value without a site is the mean over its atoms.", "The energies are the calculation's own, with no measured line to set their scale. In the supercell, the DFT code's search for a lower state of the electrons was off. Satellites, vibrations and surfaces are left out.", "The remaining notes are on the crystal's structure and ground state.", "In our tests on compounds of Rh, Ir, Pd, Pt or Au with oxygen or a halogen, the gap in r²SCAN was typically 30 to 50% narrower than HSE06's, which may itself be too wide."], "structure": {"cell": {"a": 8.031, "b": 5.879, "c": 7.849, "beta": 96.33}, "sites": [["Au", "4c", 0.25, 0.25, 0], ["As", "4e", 0, 0.0658, 0.25], ["O", "8f", 0.0212, 0.2291, 0.0743], ["O", "8f", 0.1808, 0.0861, 0.7826]], "relaxed_in": "r²SCAN", "starting_structure": "a calculated one from the Materials Project"}, "values": {"binding_energy_from_the_valence_band_top_eV": 527.81, "binding_energy_from_the_valence_band_top_by_site_eV": {"O1": 527.79, "O2": 527.84}, "counted_from": "the valence band's top"}, "ground_state": {"method": "r²SCAN", "program": "dft", "energy_above_hull_meV_per_atom": 0, "magnetic_order": "none"}, "notes_on_the_results": {"notes": ["The same calculation in plain r²SCAN gives a mean of 529.36 eV. Part of that difference is the core's own, and alike in all of the element's crystals."]}, "run_times": {"this_property": ["HSE06 single point (12 atoms, 36 k-points): 15 s on 16 vCPUs (AMD EPYC).", "r²SCAN DFPT permittivity and Born charges with their ground state (12 atoms, 100 k-points, further k-points of its own for the field's response): 15 s on 16 vCPUs (AMD EPYC).", "pydefect, image-charge correction: 2 s on 4 vCPUs (AMD EPYC).", "HSE06 ΔSCF core-level binding energy from a ground state and a spin-polarised core-hole run, 2 runs (48 atoms, 9 k-points): 27 to 31 min each on 16 vCPUs (AMD EPYC).", "r²SCAN single point (12 atoms, 36 k-points): 8 s on 4 vCPUs (AMD EPYC).", "r²SCAN ΔSCF core-level binding energy from a ground state and a spin-polarised core-hole run, 2 runs (48 atoms, 9 k-points): 58 to 64 s each on 16 vCPUs (AMD EPYC).", "Together these used 16 vCPU-hours."]}}